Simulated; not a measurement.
{"formula": "Sr3Pd4Al4", "space_group": "Immm", "property": "Bader charges", "method": {"name": "r²SCAN, with Bader's analysis of the density", "program": "our DFT code", "known_error": "In our tests on over 100 crystals, our DFT code's and VASP's mean charges of an element differed by 0.01 e in the median, and by about 0.3 e at most, in perchlorates, where our DFT code's match a calculation with all the electrons."}, "notes": ["Sites are numbered by element in the order of the structure's list, and are given only where an element's atoms differ by 0.05 e or more.", "A Bader charge is not an oxidation state: in a salt it's usually smaller, and in an alloy it also counts how the atoms share the space.", "Our own script averages the atoms' charges, and gives any maximum of the density on a bond between two like atoms of a non-metal or metalloid to those atoms.", "Electrons between the atoms, as in an electride, count as an atom's unless the density has a maximum there."], "structure": {"cell": {"a": 4.323, "b": 7.436, "c": 14.39}, "sites": [["Sr", "2a", 0, 0, 0], ["Sr", "4j", 0.5, 0, 0.3832], ["Pd", "4h", 0, 0.2104, 0.5], ["Pd", "4i", 0, 0, 0.2184], ["Al", "8l", 0, 0.3089, 0.3193]], "relaxed_in": "r²SCAN", "starting_structure": "a calculated one from the Alexandria database"}, "values": {"mean_charges_e": {"Sr": 1.32, "Pd": -1.98, "Al": 0.99}, "charges_of_unlike_sites_e": {"Sr1": 1.36, "Sr2": 1.3, "Pd1": -1.53, "Pd2": -2.43}, "mean_basin_volumes_Å3": {"Sr": 18.0, "Pd": 30.8, "Al": 13.6}}, "ground_state": {"method": "r²SCAN", "program": "our DFT code", "energy_above_hull_meV_per_atom": 52, "magnetic_order": "none"}, "run_times": {"this_property": ["Our DFT code, r²SCAN single point with Bader charges (11 atoms, 432 k-points): 14 s on 16 vCPUs (AMD EPYC)."]}}